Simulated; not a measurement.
{"series": "Core levels after adsorption of InMe3 on hydroxylated SiO₂", "what_changes": "its form and face", "about": "These values are gathered from the members' own records, and the series may have further members that aren't given here. A pair of members is compared in the methods that have both. The methods disagree on it if two put it in opposite orders, each by more than any stated margin, and it's otherwise too close to tell if one is within that margin. Signs are counted likewise. A percentage is null where the mean size is within the margin. Agreement between methods doesn't show that they're right.", "quantities": [{"quantity": "In 3d5/2 binding energy from the clean face's vacuum level, in eV", "methods_and_checks": ["Plane-wave PAW DFT in VASP 6.6.1, as the difference of total energies with and without a core hole, corrected on a surface for the hole's periodic images. Each functional takes the same structure, which r²SCAN+rVV10 in our DFT code relaxed, mostly from a learned potential's proposal. Each element's binding energies are tied to one measured line, so the functionals' agreement on their size shows little, and it's their changes between members that test them. The runs have a frozen core, and on our test molecules r²SCAN's 2p shifts of Al, Si, P and S were on average 6 to 7% larger than all-electron PySCF's, by up to 0.6 eV, and some metals' were off by as large a share or more. A small shift whose initial- and final-state parts nearly cancel can be off by a larger one. A member with unlike atoms of an element gives the sort that its note names. Unless the quantity names an element, that atom can be of another element from one member to the next, as the one that binds comes first. Outside metals each face has its own zero, its vacuum level, so a change of binding energy between faces includes that of their potentials, and spectra wouldn't show it as it stands. Members can differ in their site and coverage, and their own records have the known errors."], "members": [{"member": "α-quartz SiO₂(0001) with 9.7 geminal silanols per nm²", "note": "3d5/2 of In in InMe3, bonded to 3 C, and to O of the surface; its sort is unchecked against measurements", "r²SCAN": 449.48, "HSE06": 449.47, "PBEsol": 449.44}, {"member": "α-quartz SiO₂(10-10) with 7.6 vicinal silanols per nm²", "note": "3d5/2 of In in InMe3, bonded to 3 C, and to O of the surface; its sort is unchecked against measurements", "r²SCAN": 449.55, "HSE06": 449.55, "PBEsol": 449.52}, {"member": "α-cristobalite SiO₂(101) with 4.9 single silanols per nm²", "note": "3d5/2 of In in InMe3, bonded to 3 C, and to O of the surface; its sort is unchecked against measurements", "r²SCAN": 449.49, "HSE06": 449.48, "PBEsol": 449.46}, {"member": "amorphous SiO₂ with 4.1 OH per nm²", "note": "3d5/2 of In in InMe3, bonded to 3 C, and to O of the surface; its sort is unchecked against measurements", "r²SCAN": 449.68, "HSE06": 449.68, "PBEsol": 449.65}], "agreement": {"margin": 0.1, "all methods": {"on_each_member's_sign": {"agree": 4, "disagree": 0}, "on_each_pair's_order": {"agree": 3, "disagree": 0, "too_close_to_tell": 3}}, "HSE06 against r²SCAN": {"on_each_member's_sign": {"agree": 4, "disagree": 0}, "on_each_pair's_order": {"agree": 3, "disagree": 0, "too_close_to_tell": 3}, "mean_difference": -0.005, "mean_absolute_difference_as_percent_of_the_mean_size": 0.0, "mean_absolute_difference_in_changes_between_members_as_percent_of_their_mean_size": 6.1}, "PBEsol against r²SCAN": {"on_each_member's_sign": {"agree": 4, "disagree": 0}, "on_each_pair's_order": {"agree": 3, "disagree": 0, "too_close_to_tell": 3}, "mean_difference": -0.0325, "mean_absolute_difference_as_percent_of_the_mean_size": 0.0, "mean_absolute_difference_in_changes_between_members_as_percent_of_their_mean_size": 4.5}}}, {"quantity": "shift from free InMe3's In bonded to 3 C, in eV", "methods_and_checks": ["Plane-wave PAW DFT in VASP 6.6.1, as the difference of total energies with and without a core hole, corrected on a surface for the hole's periodic images. Each functional takes the same structure, which r²SCAN+rVV10 in our DFT code relaxed, mostly from a learned potential's proposal. Each element's binding energies are tied to one measured line, so the functionals' agreement on their size shows little, and it's their changes between members that test them. The runs have a frozen core, and on our test molecules r²SCAN's 2p shifts of Al, Si, P and S were on average 6 to 7% larger than all-electron PySCF's, by up to 0.6 eV, and some metals' were off by as large a share or more. A small shift whose initial- and final-state parts nearly cancel can be off by a larger one. A member with unlike atoms of an element gives the sort that its note names. Unless the quantity names an element, that atom can be of another element from one member to the next, as the one that binds comes first. Outside metals each face has its own zero, its vacuum level, so a change of binding energy between faces includes that of their potentials, and spectra wouldn't show it as it stands. Members can differ in their site and coverage, and their own records have the known errors."], "members": [{"member": "α-quartz SiO₂(0001) with 9.7 geminal silanols per nm²", "note": "3d5/2 of In in InMe3, bonded to 3 C, and to O of the surface; counted from free InMe3's In bonded to 3 C; its sort is unchecked against measurements", "r²SCAN": -1.02, "HSE06": -1.02, "PBEsol": -1.07}, {"member": "α-quartz SiO₂(10-10) with 7.6 vicinal silanols per nm²", "note": "3d5/2 of In in InMe3, bonded to 3 C, and to O of the surface; counted from free InMe3's In bonded to 3 C; its sort is unchecked against measurements", "r²SCAN": -0.94, "HSE06": -0.94, "PBEsol": -0.98}, {"member": "α-cristobalite SiO₂(101) with 4.9 single silanols per nm²", "note": "3d5/2 of In in InMe3, bonded to 3 C, and to O of the surface; counted from free InMe3's In bonded to 3 C; its sort is unchecked against measurements", "r²SCAN": -1.01, "HSE06": -1.01, "PBEsol": -1.04}, {"member": "amorphous SiO₂ with 4.1 OH per nm²", "note": "3d5/2 of In in InMe3, bonded to 3 C, and to O of the surface; counted from free InMe3's In bonded to 3 C; its sort is unchecked against measurements", "r²SCAN": -0.81, "HSE06": -0.81, "PBEsol": -0.86}], "agreement": {"margin": 0.1, "all methods": {"on_each_member's_sign": {"agree": 4, "disagree": 0}, "on_each_pair's_order": {"agree": 3, "disagree": 0, "too_close_to_tell": 3}}, "HSE06 against r²SCAN": {"on_each_member's_sign": {"agree": 4, "disagree": 0}, "on_each_pair's_order": {"agree": 3, "disagree": 0, "too_close_to_tell": 3}, "mean_difference": 0.0, "mean_absolute_difference_as_percent_of_the_mean_size": 0.0, "mean_absolute_difference_in_changes_between_members_as_percent_of_their_mean_size": 0.0}, "PBEsol against r²SCAN": {"on_each_member's_sign": {"agree": 4, "disagree": 0}, "on_each_pair's_order": {"agree": 3, "disagree": 0, "too_close_to_tell": 3}, "mean_difference": -0.0425, "mean_absolute_difference_as_percent_of_the_mean_size": 4.5, "mean_absolute_difference_in_changes_between_members_as_percent_of_their_mean_size": 10.0}}}, {"quantity": "C 1s binding energy from the clean face's vacuum level, in eV", "methods_and_checks": ["Plane-wave PAW DFT in VASP 6.6.1, as the difference of total energies with and without a core hole, corrected on a surface for the hole's periodic images. Each functional takes the same structure, which r²SCAN+rVV10 in our DFT code relaxed, mostly from a learned potential's proposal. Each element's binding energies are tied to one measured line, so the functionals' agreement on their size shows little, and it's their changes between members that test them. The runs have a frozen core, and on our test molecules r²SCAN's 2p shifts of Al, Si, P and S were on average 6 to 7% larger than all-electron PySCF's, by up to 0.6 eV, and some metals' were off by as large a share or more. A small shift whose initial- and final-state parts nearly cancel can be off by a larger one. A member with unlike atoms of an element gives the sort that its note names. Unless the quantity names an element, that atom can be of another element from one member to the next, as the one that binds comes first. Outside metals each face has its own zero, its vacuum level, so a change of binding energy between faces includes that of their potentials, and spectra wouldn't show it as it stands. Members can differ in their site and coverage, and their own records have the known errors."], "members": [{"member": "α-quartz SiO₂(0001) with 9.7 geminal silanols per nm²", "note": "1s of C in InMe3, bonded to 3 H and In; its sort is unchecked against measurements", "r²SCAN": 288.62, "HSE06": 288.65, "PBEsol": 288.7}, {"member": "α-quartz SiO₂(10-10) with 7.6 vicinal silanols per nm²", "note": "1s of C in InMe3, bonded to 3 H and In; its sort is unchecked against measurements", "r²SCAN": 288.95, "HSE06": 288.99, "PBEsol": 289.03}, {"member": "α-cristobalite SiO₂(101) with 4.9 single silanols per nm²", "note": "1s of C in InMe3, bonded to 3 H and In; its sort is unchecked against measurements", "r²SCAN": 288.6, "HSE06": 288.62, "PBEsol": 288.68}, {"member": "amorphous SiO₂ with 4.1 OH per nm²", "note": "1s of C in InMe3, bonded to 3 H and In; the mean of 1 at 288.65 and 2 at 289.01 in r²SCAN; its sort is unchecked against measurements", "r²SCAN": 288.89, "HSE06": 288.92, "PBEsol": 288.97}], "agreement": {"margin": 0.1, "all methods": {"on_each_member's_sign": {"agree": 4, "disagree": 0}, "on_each_pair's_order": {"agree": 4, "disagree": 0, "too_close_to_tell": 2}}, "HSE06 against r²SCAN": {"on_each_member's_sign": {"agree": 4, "disagree": 0}, "on_each_pair's_order": {"agree": 4, "disagree": 0, "too_close_to_tell": 2}, "mean_difference": 0.03, "mean_absolute_difference_as_percent_of_the_mean_size": 0.0, "mean_absolute_difference_in_changes_between_members_as_percent_of_their_mean_size": 4.5}, "PBEsol against r²SCAN": {"on_each_member's_sign": {"agree": 4, "disagree": 0}, "on_each_pair's_order": {"agree": 4, "disagree": 0, "too_close_to_tell": 2}, "mean_difference": 0.08, "mean_absolute_difference_as_percent_of_the_mean_size": 0.0, "mean_absolute_difference_in_changes_between_members_as_percent_of_their_mean_size": 0.0}}}, {"quantity": "shift from free InMe3's C bonded to 3 H and In, in eV", "methods_and_checks": ["Plane-wave PAW DFT in VASP 6.6.1, as the difference of total energies with and without a core hole, corrected on a surface for the hole's periodic images. Each functional takes the same structure, which r²SCAN+rVV10 in our DFT code relaxed, mostly from a learned potential's proposal. Each element's binding energies are tied to one measured line, so the functionals' agreement on their size shows little, and it's their changes between members that test them. The runs have a frozen core, and on our test molecules r²SCAN's 2p shifts of Al, Si, P and S were on average 6 to 7% larger than all-electron PySCF's, by up to 0.6 eV, and some metals' were off by as large a share or more. A small shift whose initial- and final-state parts nearly cancel can be off by a larger one. A member with unlike atoms of an element gives the sort that its note names. Unless the quantity names an element, that atom can be of another element from one member to the next, as the one that binds comes first. Outside metals each face has its own zero, its vacuum level, so a change of binding energy between faces includes that of their potentials, and spectra wouldn't show it as it stands. Members can differ in their site and coverage, and their own records have the known errors."], "members": [{"member": "α-quartz SiO₂(0001) with 9.7 geminal silanols per nm²", "note": "1s of C in InMe3, bonded to 3 H and In; counted from free InMe3's C bonded to 3 H and In; its sort is unchecked against measurements", "r²SCAN": -0.73, "HSE06": -0.74, "PBEsol": -0.78}, {"member": "α-quartz SiO₂(10-10) with 7.6 vicinal silanols per nm²", "note": "1s of C in InMe3, bonded to 3 H and In; counted from free InMe3's C bonded to 3 H and In; its sort is unchecked against measurements", "r²SCAN": -0.4, "HSE06": -0.4, "PBEsol": -0.45}, {"member": "α-cristobalite SiO₂(101) with 4.9 single silanols per nm²", "note": "1s of C in InMe3, bonded to 3 H and In; counted from free InMe3's C bonded to 3 H and In; its sort is unchecked against measurements", "r²SCAN": -0.75, "HSE06": -0.76, "PBEsol": -0.8}, {"member": "amorphous SiO₂ with 4.1 OH per nm²", "note": "1s of C in InMe3, bonded to 3 H and In; the mean of 1 at -0.70 and 2 at -0.34 in r²SCAN; counted from free InMe3's C bonded to 3 H and In; its sort is unchecked against measurements", "r²SCAN": -0.46, "HSE06": -0.46, "PBEsol": -0.5}], "agreement": {"margin": 0.1, "all methods": {"on_each_member's_sign": {"agree": 4, "disagree": 0}, "on_each_pair's_order": {"agree": 4, "disagree": 0, "too_close_to_tell": 2}}, "HSE06 against r²SCAN": {"on_each_member's_sign": {"agree": 4, "disagree": 0}, "on_each_pair's_order": {"agree": 4, "disagree": 0, "too_close_to_tell": 2}, "mean_difference": -0.005, "mean_absolute_difference_as_percent_of_the_mean_size": 0.9, "mean_absolute_difference_in_changes_between_members_as_percent_of_their_mean_size": 3.0}, "PBEsol against r²SCAN": {"on_each_member's_sign": {"agree": 4, "disagree": 0}, "on_each_pair's_order": {"agree": 4, "disagree": 0, "too_close_to_tell": 2}, "mean_difference": -0.0475, "mean_absolute_difference_as_percent_of_the_mean_size": 8.1, "mean_absolute_difference_in_changes_between_members_as_percent_of_their_mean_size": 2.3}}}, {"quantity": "shift from the substrate's own line, of a surface atom that the species has changed, in eV", "methods_and_checks": ["Plane-wave PAW DFT in VASP 6.6.1, as the difference of total energies with and without a core hole, corrected on a surface for the hole's periodic images. Each functional takes the same structure, which r²SCAN+rVV10 in our DFT code relaxed, mostly from a learned potential's proposal. Each element's binding energies are tied to one measured line, so the functionals' agreement on their size shows little, and it's their changes between members that test them. The runs have a frozen core, and on our test molecules r²SCAN's 2p shifts of Al, Si, P and S were on average 6 to 7% larger than all-electron PySCF's, by up to 0.6 eV, and some metals' were off by as large a share or more. A small shift whose initial- and final-state parts nearly cancel can be off by a larger one. A member with unlike atoms of an element gives the sort that its note names. Unless the quantity names an element, that atom can be of another element from one member to the next, as the one that binds comes first. Outside metals each face has its own zero, its vacuum level, so a change of binding energy between faces includes that of their potentials, and spectra wouldn't show it as it stands. Members can differ in their site and coverage, and their own records have the known errors."], "members": [{"member": "α-quartz SiO₂(0001) with 9.7 geminal silanols per nm²", "note": "1s of surface O bonded to H and Si, and to In of the species; its sort is unchecked against measurements", "r²SCAN": 0.24, "HSE06": 0.25, "PBEsol": 0.18}, {"member": "α-quartz SiO₂(10-10) with 7.6 vicinal silanols per nm²", "note": "1s of surface O bonded to H and Si, and to In of the species; its sort is unchecked against measurements", "r²SCAN": 0.24, "HSE06": 0.25, "PBEsol": 0.2}, {"member": "α-cristobalite SiO₂(101) with 4.9 single silanols per nm²", "note": "1s of surface O bonded to H and Si, and to In of the species; its sort is unchecked against measurements", "r²SCAN": 0.8, "HSE06": 0.8, "PBEsol": 0.73}, {"member": "amorphous SiO₂ with 4.1 OH per nm²", "note": "1s of surface O bonded to H and Si, and to In of the species; its sort is unchecked against measurements", "r²SCAN": 0.6, "HSE06": 0.62, "PBEsol": 0.53}], "agreement": {"margin": 0.1, "all methods": {"on_each_member's_sign": {"agree": 4, "disagree": 0}, "on_each_pair's_order": {"agree": 5, "disagree": 0, "too_close_to_tell": 1}}, "HSE06 against r²SCAN": {"on_each_member's_sign": {"agree": 4, "disagree": 0}, "on_each_pair's_order": {"agree": 5, "disagree": 0, "too_close_to_tell": 1}, "mean_difference": 0.01, "mean_absolute_difference_as_percent_of_the_mean_size": 2.1, "mean_absolute_difference_in_changes_between_members_as_percent_of_their_mean_size": 2.9}, "PBEsol against r²SCAN": {"on_each_member's_sign": {"agree": 4, "disagree": 0}, "on_each_pair's_order": {"agree": 5, "disagree": 0, "too_close_to_tell": 1}, "mean_difference": -0.06, "mean_absolute_difference_as_percent_of_the_mean_size": 12.8, "mean_absolute_difference_in_changes_between_members_as_percent_of_their_mean_size": 4.9}}}]}